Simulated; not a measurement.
{"formula": "Fe3SnGe", "space_group": "R-3m", "property": "surface energy and work function", "of": {"face": "(0 1 -1 2)", "termination": "FeGe, with 2 Fe at 0.18 Å beneath it as cut"}, "method": {"name": "r²SCAN on a slab", "program": "dft", "known_error": "In our r²SCAN tests on four faces of Fe and Ni, work functions were 0.25 to 1.0 eV too low, and Fe's mean surface energy matched measurement; other magnets' are untested."}, "notes": ["The slab was started in the crystal's magnetic order, and no other was tried at the face.", "The surface stress is rough: in our test on one face of a metal, it went from 0.8 to 1.9 N/m with the mesh and the thickness.", "The moments are sizes, for each element's outermost atoms, however deep those lie. Each is within a sphere whose radius is about 0.4 of its atom's shortest bond, so a change in that bond at the face changes the value by that alone.", "The cut breaks 15.9 Fe–Fe (2.50 to 2.62 Å), 10.6 Fe–Ge (2.55 Å), 5.3 Fe–Sn (2.74 Å) and 2.7 Sn–Sn (2.95 Å) bonds per nm², for the two new faces together.", "The slab is bare and stoichiometric. A learned potential (PET-OMat) chose its cut and starting positions, from which r²SCAN relaxed it. A reconstruction may have been missed, and no other thickness was tried.", "The values leave out spin–orbit coupling.", "The remaining notes are on the crystal's structure and ground state.", "r²SCAN puts the magnetic metals Cr, Fe and Co too low in energy beside many of their compounds, so one that has been made can seem unstable, most of all where that element is among its competing phases. r²SCAN puts grey tin, the reference for Sn, about 0.1 eV per atom too far below white tin, the metal (against the real difference in Mehl et al., arXiv:2010.07168). So a metal's formation energy can be about 0.1 eV too high for each Sn atom, as our fit to measured intermetallics also finds, with a wide scatter. That changes its energy above the hull only where elemental Sn is a competing phase.", "r²SCAN can give a metal moments that are too large, or that the real one lacks, and can choose the wrong order."], "structure": {"cell": {"a": 5.101, "c": 20.355}, "sites": [["Fe", "18h", 0.1634, 0.8366, 0.4462], ["Sn", "6c", 0, 0, 0.3317], ["Ge", "6c", 0, 0, 0.116]], "relaxed_in": "r²SCAN", "starting_structure": "a calculated one, made by putting other elements into a structure from the Materials Project or the Crystallography Open Database and relaxing it with the learned potential PET-OMat", "slab": {"atoms": 30, "thickness_A": 12.2, "surface_cell": {"a": 5.1, "b": 7.4, "gamma": 90.0}}}, "values": {"surface_energy_J_per_m2": 1.25, "work_function_eV": 4.56, "tensile_surface_stress_averaged_over_directions_N_per_m": 0.9, "outer_atoms_move_out_from_slab_middle_A": {"Ge": 0.15, "Fe": -0.01}, "moment_within_spheres_of_topmost_atoms_μB": {"Fe": 2.81}, "their_moment_within_spheres_in_the_crystal_μB": {"Fe": 2.57}}, "ground_state": {"method": "r²SCAN", "program": "dft", "energy_above_hull_meV_per_atom": 66, "magnetic_order": "ferromagnetic"}, "run_times": {"this_property": ["The learned potential PET-OMat, first guess at the structure, which DFT may not use (10 atoms): 11 s on 4 vCPUs (AMD EPYC).", "The learned potential PET-OMat, screening and relaxations of candidate slabs, 3 runs (at most 96 atoms): from 39 s (1 face) to 1.9 min (12 faces) on 16 vCPUs, summing to 3.8 min.", "r²SCAN relaxation in a fixed cell, 4 runs (spin-polarised, cell with vacuum): from 46 s (20 atoms, 64 k-points, 5 steps) to 3.1 min (40 atoms, 40 k-points, 7 steps) on 16 vCPUs (AMD EPYC), summing to 8.3 min.", "r²SCAN single point, 8 runs (spin-polarised): from 36 s (20 atoms, 121 k-points, cell with vacuum) to 3.2 min (20 atoms, 770 k-points) on 16 vCPUs (AMD EPYC), summing to 14 min.", "Together these used 7.1 vCPU-hours.", "These runs were for 4 cuts of its faces together."]}}